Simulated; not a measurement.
{"formula": "SrAl4O7", "space_group": "C2/c", "property": "point defect", "of": {"defect": "N on O's site", "site": ["O", "8f", 0.1903, 0.445, 0.0971]}, "method": {"name": "HSE06 supercell at one k-point, with the atoms held where r²SCAN left them after a search in PBEsol, and corrected for its size", "program": "VASP 6.6.1, with our DFT code for the band gap and the permittivities, and pydefect 0.10.1 for the correction", "known_error": "Only two deep acceptors' levels were checked, which were 0.06 and 0.13 eV deeper than measured."}, "notes": ["The remaining notes are on the crystal's structure and ground state.", "The gap in r²SCAN is typically 20 to 30% too narrow, by our tests."], "caution": "Some of these results are doubtful; see the notes after them.", "values": {"stable_charges": null, "transition_levels": null}, "structure": {"cell": {"a": 13.059, "b": 9.03, "c": 5.549, "beta": 106.18}, "sites": [["Sr", "4e", 0, 0.1894, 0.25], ["Al", "8f", 0.1215, 0.4402, 0.7654], ["Al", "8f", 0.1685, 0.0867, 0.7942], ["O", "4e", 0, 0.475, 0.25], ["O", "8f", 0.119, 0.0377, 0.045], ["O", "8f", 0.1249, 0.259, 0.6704], ["O", "8f", 0.1903, 0.445, 0.0971]], "relaxed_in": "r²SCAN", "starting_structure": "a measured one from the Crystallography Open Database"}, "ground_state": {"method": "r²SCAN", "program": "our DFT code", "energy_above_hull_meV_per_atom": 13, "magnetic_order": "none"}, "notes_on_the_results": {"notes": ["Charges from +1 to −1 were calculated, in a supercell of 96 atoms whose images lie 10.6 Å apart. There, at one mean-value k-point, away from Γ, VASP relaxed eleven defect structures with PBEsol, and then, with r²SCAN, the best at each charge that the defect held. A relaxation stops, often at its first step in the second functional, once it is predicted to gain under 4 meV more in the first or 8 meV in the second, and that gain is counted. One that runs out of steps may have up to 50 meV left. The size correction (after Kumagai and Oba) uses a static permittivity of 5.8 to 9.1 by axis. Of three sites it is on the one that is lowest at a charge of −1, by 0.63 and 0.96 eV in PBEsol. Its other charges were started only there, and on another site its levels may differ. Of the four sites that O has, only three were calculated.", "VASP then ran HSE06 on three of the defect's structures and on the perfect cell, with the atoms held. Those are the states that were stable in r²SCAN or might become so, and the hybrid hasn't tested any other charge. The valence-band top is the perfect cell's highest level, moved by r²SCAN's step from its k-point to the true top, and the gap of 5.5 eV is HSE06's by our DFT code.", "Its levels in HSE06 aren't settled, since not every run finished soundly.", "Counting from the valence-band top, the study from r²SCAN's energies, in the same gap, has (0/−1) at 2.21 eV.", "These further numbers aren't settled. By HSE06's own states, at 0 and −1, (0/−1) lies 2.22 eV above the valence-band top."]}, "run_times": {"this_property": ["Our DFT code, r²SCAN single point (24 atoms, 32 k-points): 7 s on 4 vCPUs (AMD EPYC 9R45).", "Our DFT code, HSE06 single point (24 atoms, 24 k-points): 47 s on 16 vCPUs (AMD EPYC).", "Our DFT code, r²SCAN single point with band energies (24 atoms, 60 k-points, bands at 4 k-points): 12 s on 4 vCPUs (AMD EPYC).", "Our DFT code, r²SCAN DFPT Γ-point phonons, permittivity and Born charges with their ground state (24 atoms, 32 k-points, further k-points of its own for the field's response): 2.1 min on 4 vCPUs (Intel Xeon 6975P-C).", "pydefect, finite-size charge corrections, 11 runs: 2 to 4 s each on 4 vCPUs, summing to 27 s.", "Its runs, timed or not, include those on the perfect crystal, and the semilocal search for the defect's structures."]}}